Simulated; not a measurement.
{"material": "amorphous Sn₅₈Zn₂₃In₁₉ oxide", "family": "amorphous oxide semiconductors", "design": {"base": "Sn", "second": "Zn", "second_percent": 23, "third": "In", "third_percent": 19, "fourth": null, "fourth_percent": 0}, "nominal_atomic_percent": {"In": 7.1, "O": 62.62, "Sn": 21.68, "Zn": 8.6}, "method": "The learned potential PET-MAD-S 1.6 cooled 6 melts of about 100 atoms (starting temperature 3500 to 3800 K) at 76 to 690 K/ps, with its pressure corrected to DFT's, to 45% of their starting temperature, and then to 300 K in a few ps. r²SCAN+rVV10 then relaxed each glass's atoms and volume at 0 K. Springs kept the hot anions from pairing. So fast a quench leaves more disorder than a real glass has, and the composition may really crystallise or unmix. VASP then calculated the cells in r²SCAN+rVV10 at one k-point, without spin. A cell counts as relaxed if no force is over 0.15 eV/Å. A learned potential proposes how the ions follow a strain or a field, and directions in which it slides are pinned. That can leave one cell's modulus a fifth too high. The moduli are Voigt's averages, an upper bound. Neighbours are counted within 1.32 times the cation's usual distance to its three nearest anions, and their means are over the cations. The mean bond length averages each kind of bond's median. The formation energy is from the elements' crystals and molecules, whose runs had their own cutoff and k-meshes, with no correction. The electrons' responses are plain r²SCAN's. ε∞ is from our DFT code, by perturbation theory on a 3×3×3 mesh, with the cells as VASP had relaxed them. The ions' part of κ is VASP's, with Born charges from a finite field at one k-point. The spectrum is VASP's, of independent electrons on a 3×3×3 mesh, with the empty bands raised by HSE06's shift. Tauc's line is fitted where α is 30,000 to 200,000 per cm, and no gap is given where it ends well below the cells' lowest transitions. The index is at 633 nm, from our DFT code's ε∞, with that spectrum's dispersion.", "check_against_measurements": {"summary": "Against measurements on dense films and bulk glasses of oxides and oxynitrides, this method's mean error, and its root-mean-square error in a change, were: density 1% low and 5% (45 cases); Young's modulus 18% low and 21% (29 cases); index 1% high and 3% (34 cases); dielectric constant κ 3% low and 37% (76 cases); Tauc gap 13% low and 23% (31 cases, and 1 with no value). Over amorphous materials of all sorts, they were 1% high and 2% for 50 bond lengths, and 1% high and 13% for 53 coordination numbers. No formation energy or thermal conductivity was compared. Those cases had ε∞ from VASP's finite field at one k-point, so the index and κ with our DFT code's ε∞ haven't been compared with measurements.", "properties": {"density": {"bar": "met", "least_change_taken_as_resolved": "12%"}, "Young's modulus": {"bar": "missed, with an error in a change of 21% (23% among films), against a bar of 11% and 64% for predicting no change", "least_change_taken_as_resolved": "26%"}, "refractive index": {"bar": "missed, with an error in a change of 4.1% among films, against a bar of 3.5% and 19% for predicting no change", "least_change_taken_as_resolved": "7%"}, "dielectric constant κ": {"bar": "missed, with an error in a change of 37% (45% among films), against a bar of 15% and 90% for predicting no change", "least_change_taken_as_resolved": "57%"}, "mean bond length": {"bar": "missed, with an error in a change of 2.7% among films, against a bar of 2% and 22% for predicting no change", "least_change_taken_as_resolved": "4%"}, "mean coordination number": {"bar": "missed, with an error in a change of 13% (15% among films), against a bar of 10% and 69% for predicting no change", "least_change_taken_as_resolved": "17%"}}}, "density_g_per_cm3": {"mean": 6.436, "standard_error": 0.062, "cells": 6}, "youngs_modulus_gpa": {"mean": 118.921, "standard_error": 4.065, "cells": 6}, "refractive_index": {"mean": 2.145, "standard_error": 0.017, "cells": 4}, "static_dielectric_constant": {"mean": 14.51, "standard_error": 0.233, "cells": 4}, "mean_coordination": {"mean": 5.462, "standard_error": 0.059, "cells": 6}, "mean_bond_length_angstrom": {"mean": 2.071, "standard_error": 0.003, "cells": 6}, "formation_energy_ev_per_atom": {"mean": -1.727, "standard_error": 0.005, "cells": 6}, "reuss_lower_bound_on_youngs_modulus_gpa": 111.278, "neighbours": {"In": {"O": {"number": 5.833, "median_distance_angstrom": 2.164}}, "O": {"In": {"number": 0.65, "median_distance_angstrom": 2.164}, "Sn": {"number": 1.989, "median_distance_angstrom": 2.06}, "Zn": {"number": 0.621, "median_distance_angstrom": 2.008}}, "Sn": {"O": {"number": 5.725, "median_distance_angstrom": 2.06}}, "Zn": {"O": {"number": 4.5, "median_distance_angstrom": 2.008}}}, "notes_on_the_results": {"remarks": ["2 of the 6 melts showed Bragg peaks at first, and ended amorphous only when cooled again, faster.", "HSE06's highest filled and lowest empty levels at Γ, which may be a defect's, lie 2.21, 2.34, 1.82, 2.14 eV apart in the cells. It puts the six levels on each side of the gap 1.15 eV further apart, on average, than r²SCAN does.", "No Tauc gap is given, since the fitted line ends below the cells' lowest transitions.", "The cells' own indices are 2.122, 2.123, 2.194, 2.140, and those cells' mean density is 6.501 g/cm³.", "These cells' mean spectrum absorbs at the index's wavelength (α is about 1,000 cm⁻¹), so that figure is the real part."]}, "run_times": ["r²SCAN response to a field in our DFT code, 4 runs (99 to 104 atoms): 27 to 31 s each on one H100."]}